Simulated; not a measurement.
{"formula": "BaAg2CuF6", "space_group": "P2_1/c", "property": "band gap and magnetic moments under pressure", "method": {"name": "r²SCAN, from cells of slightly less and more volume with the shape and atoms relaxed, at 0 K", "program": "dft", "known_error": "In our tests of r²SCAN on nine mostly stiff crystals without moments, the gap's dE/d ln V was on average 1.0 eV from the measured one and its dE/dP 7 meV per GPa, though a soft crystal's error per GPa can be many times that, and those tests say nothing of a magnet's slopes."}, "notes": ["The remaining notes are on the crystal's structure and ground state.", "r²SCAN can choose the wrong magnetic order, or give one to a crystal that really has none."], "caution": "Some of these results are doubtful; see the notes after them.", "values": {"gap_slope_with_pressure_meV_per_GPa": 1.5, "gap_slope_with_log_volume_eV": -0.08, "least_direct_gap_slope_with_log_volume_eV": null, "log_moment_slope_with_log_volume": 0.09, "hydrostatic_bulk_modulus_GPa": 54.9}, "structure": {"cell": {"a": 6.012, "b": 5.912, "c": 9.976, "beta": 118.35}, "sites": [["Ag", "4e", 0.2866, 0.044, 0.7638], ["Ba", "2a", 0, 0, 0], ["Cu", "2d", 0.5, 0, 0.5], ["F", "4e", 0.1071, 0.1115, 0.278], ["F", "4e", 0.3354, 0.6885, 0.0787], ["F", "4e", 0.4197, 0.242, 0.0867]], "relaxed_in": "r²SCAN", "starting_structure": "a calculated one from the Alexandria database"}, "ground_state": {"method": "r²SCAN", "program": "dft", "energy_above_hull_meV_per_atom": 81, "band_gap_eV": 1.48, "magnetic_order": "ferromagnetic", "kind_of_order_is_decided_in_this_method": false}, "notes_on_the_results": {"notes": ["With 2% less and more volume (steps of 0.02 in ln V), and the shape and atoms relaxed, in the same magnetic order, the pressure changes by +1.17 and −1.03 GPa, which is a bulk modulus of 54.9 GPa. Each 1% of volume changes a by 0.19%, b by 0.14% and c by 0.49%, and the angles too.", "The r²SCAN gap changes by −2 meV when squeezed and by −6 meV when stretched, so dE/d ln V is −0.08 eV and dE/dP is 1.5 meV per GPa. The two sides differ, so that slope is rough.", "The least direct gap changes by −14 meV when squeezed and by +4 meV when stretched. Those make no single slope. The squeezed side alone gives a dE/d ln V of 0.70 eV and the stretched side 0.22, and neither counts as a result.", "The integral of the spin density's size, which is 0.11 μB per atom, changes by −0.18% when squeezed and by +0.20% when stretched, so d ln m/d ln V is 0.09. The net moment doesn't change.", "A slope of under 1 eV in the volume is within the method's error, so even its sign is unsure.", "The remaining notes are on the crystal's structure and ground state.", "The magnetic order is undecided, since the lowest states are too close to rank with confidence.", "The gap depends on the order: in r²SCAN and on the same k-points, another state, with opposed spins and no net moment, has a gap that is 0.08 eV wider.", "Without a U, the gap in r²SCAN of a compound with moments on an open d shell can be several times too narrow."]}, "run_times": {"this_property": ["r²SCAN relaxation in a fixed cell, 7 runs (20 atoms, 140 k-points, spin-polarised): from 17 s (1 step) to 89 s (4 steps) on 16 vCPUs, summing to 4.2 min.", "r²SCAN single point with band energies, 3 runs (20 atoms, 140 k-points, bands at 51 k-points, spin-polarised): 22 to 39 s each on 16 vCPUs, summing to 91 s.", "Together these used 91 vCPU-minutes."]}}